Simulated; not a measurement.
{"series": "Scattering at the faces of NiSi (MnP type), with a thin quenched layer of TiN", "what_changes": "the face", "about": "These values are gathered from the members' own records, and the series may have further members that aren't given here. A pair of members is compared in the methods that have both. The methods disagree on it if two put it in opposite orders, each by more than any stated margin, and it's otherwise too close to tell if one is within that margin. Signs are counted likewise. A percentage is null where the mean size is within the margin. Agreement between methods doesn't show that they're right.", "quantities": [{"quantity": "drift_lost", "methods_and_checks": ["Plane-wave PAW DFT in the DFT code gave the probabilities with which the face reflects each Bloch state at the Fermi level of a half-infinite crystal into each other one. Boltzmann's equation then gave what that costs a current along the face, with the crystal's own band velocities and one mean free path for all states. Nothing is fitted. Structures were relaxed in r²SCAN (with rVV10 under a sheet), in cells about 1 nm wide, but for steps and ordered layers. A learned potential first relaxed any defects and roughness, and annealed or melted any cover that was laid at random, which may have ordered. All methods share those structures. Faces and their endings were chosen by their geometry, and not by their energies. drift_lost is 0 for a face that keeps every electron's velocity along it, and 1 for a diffuse one, and it passes 1 where electrons are turned back. One minus it is the specularity that gives a thick film the same resistivity under Fuchs' boundary condition on this crystal's own Fermi surface. That isn't the one that the free-electron formula would fit, nor the share that keeps its wavevector. The added resistivity times the thickness is for one such face on a film that is much thicker than the mean free path, and doesn't depend on that path. Both are means over the current's directions in the face, unless one is named. A point defect's cross-section is the rise in drift_lost over the flat bare face's, times the area for each defect. The atoms are frozen. Left out are roughness on scales beyond the cell, any conduction by surface states or by a covering layer itself, collisions while an electron lingers at the face, and a thin film's own quantised bands. This method missed its lab check. The main method differed from 14 measured rises in resistivity of thin single-crystal films, of 6 elemental metals, by a factor of 1.8 on average (all too low), with a guessed roughness or cover and the other face diffuse. In the one magnet it was over fourfold too low. It differed from 12 measured effects of covering or roughening a face by a factor of 2.0 on average, and on differences between one metal's covers did hardly better than predicting none. Nearly all of those measurements are from one laboratory. No compound has a firm check. Earlier calculations of scattering at faces missed too. For adsorbates in eight small cells, a cutoff of 570 eV, a thicker slab and a denser self-consistent mesh each moved drift_lost by at most 1.5%, four times the summed k-points by at most 3% (but one bare face's by 7%), and a deeper and finer relaxation by at most 6%. Cells 1.5 times as wide moved it by at most 3% for four rough faces and by +13% for an oxidised one, and raised four lone adsorbates' cross-sections by 0 to 23%. A smearing of 0.2 eV can itself change a face's reflections. Quantum wave packets, in tight-binding models fitted to DFT, were run on wide unrelaxed films 4 to 10 nm thick, with a lifetime of 15 fs. Their rise over the bulk's resistivity was the following multiple of this model's for the same finite film: 1.07 to 1.4 for rough Cu(111) and Cu(100), 1.4 to 1.6 for rough Rh(111), 1.6 to 2.4 for rough Mo(100), 0.8 to 0.9 for flat Cu(111), 1.2 to 1.3 for flat Rh(111), and 1.6 to 1.9 for flat Mo(100). On flat Cu(100) they gave a rise of 2 to 4%, where this model gives under 0.5%."], "members": [{"member": "NiSi(001), ending in Si that lies 0.59 Å above the next layer, of Ni", "note": "In this cell the flat bare face is reconstructed, with its outermost atoms 0.31 Å rms off the crystal's period. It may differ in another cell or when warm. So thin a layer of TiN can crystallise as it cools, and its scattering then hangs on how its count of atoms fits the cell. Here each sample formed planes, of 23+23 or 22+24 atoms. Sample 1 of the layer is at least partly crystalline: in its most ordered slice of 16 heavy atoms, the strongest Bragg peak off the normal is 0.98 of the way from that of random places to a lattice's. Sample 2 of the layer is at least partly crystalline: in its most ordered slice of 16 heavy atoms, the strongest Bragg peak off the normal is 0.98 of the way from that of random places to a lattice's. Its two samples' drift_lost differs by 0.12. Its own record has a further doubt.", "r²SCAN": 0.675, "PBEsol": 0.685, "LAK": 0.668}, {"member": "NiSi(010)", "note": "So thin a layer of TiN can crystallise as it cools, and its scattering then hangs on how its count of atoms fits the cell. Its two samples' drift_lost differs by 0.10. Its own record has a further doubt.", "r²SCAN": 0.907, "PBEsol": 0.915, "LAK": 0.903}], "agreement": {"margin": 0.02, "all methods": {"on_each_member's_sign": {"agree": 2, "disagree": 0}, "on_each_pair's_order": {"agree": 1, "disagree": 0}}, "PBEsol against r²SCAN": {"on_each_member's_sign": {"agree": 2, "disagree": 0}, "on_each_pair's_order": {"agree": 1, "disagree": 0}, "mean_difference": 0.009, "mean_absolute_difference_as_percent_of_the_mean_size": 1.1, "mean_absolute_difference_in_changes_between_members_as_percent_of_their_mean_size": 0.9}, "LAK against r²SCAN": {"on_each_member's_sign": {"agree": 2, "disagree": 0}, "on_each_pair's_order": {"agree": 1, "disagree": 0}, "mean_difference": -0.0055, "mean_absolute_difference_as_percent_of_the_mean_size": 0.7, "mean_absolute_difference_in_changes_between_members_as_percent_of_their_mean_size": 1.3}}}, {"quantity": "one face's added resistivity times the film's thickness, in µΩ cm nm", "methods_and_checks": ["Plane-wave PAW DFT in the DFT code gave the probabilities with which the face reflects each Bloch state at the Fermi level of a half-infinite crystal into each other one. Boltzmann's equation then gave what that costs a current along the face, with the crystal's own band velocities and one mean free path for all states. Nothing is fitted. Structures were relaxed in r²SCAN (with rVV10 under a sheet), in cells about 1 nm wide, but for steps and ordered layers. A learned potential first relaxed any defects and roughness, and annealed or melted any cover that was laid at random, which may have ordered. All methods share those structures. Faces and their endings were chosen by their geometry, and not by their energies. drift_lost is 0 for a face that keeps every electron's velocity along it, and 1 for a diffuse one, and it passes 1 where electrons are turned back. One minus it is the specularity that gives a thick film the same resistivity under Fuchs' boundary condition on this crystal's own Fermi surface. That isn't the one that the free-electron formula would fit, nor the share that keeps its wavevector. The added resistivity times the thickness is for one such face on a film that is much thicker than the mean free path, and doesn't depend on that path. Both are means over the current's directions in the face, unless one is named. A point defect's cross-section is the rise in drift_lost over the flat bare face's, times the area for each defect. The atoms are frozen. Left out are roughness on scales beyond the cell, any conduction by surface states or by a covering layer itself, collisions while an electron lingers at the face, and a thin film's own quantised bands. This method missed its lab check. The main method differed from 14 measured rises in resistivity of thin single-crystal films, of 6 elemental metals, by a factor of 1.8 on average (all too low), with a guessed roughness or cover and the other face diffuse. In the one magnet it was over fourfold too low. It differed from 12 measured effects of covering or roughening a face by a factor of 2.0 on average, and on differences between one metal's covers did hardly better than predicting none. Nearly all of those measurements are from one laboratory. No compound has a firm check. Earlier calculations of scattering at faces missed too. For adsorbates in eight small cells, a cutoff of 570 eV, a thicker slab and a denser self-consistent mesh each moved drift_lost by at most 1.5%, four times the summed k-points by at most 3% (but one bare face's by 7%), and a deeper and finer relaxation by at most 6%. Cells 1.5 times as wide moved it by at most 3% for four rough faces and by +13% for an oxidised one, and raised four lone adsorbates' cross-sections by 0 to 23%. A smearing of 0.2 eV can itself change a face's reflections. Quantum wave packets, in tight-binding models fitted to DFT, were run on wide unrelaxed films 4 to 10 nm thick, with a lifetime of 15 fs. Their rise over the bulk's resistivity was the following multiple of this model's for the same finite film: 1.07 to 1.4 for rough Cu(111) and Cu(100), 1.4 to 1.6 for rough Rh(111), 1.6 to 2.4 for rough Mo(100), 0.8 to 0.9 for flat Cu(111), 1.2 to 1.3 for flat Rh(111), and 1.6 to 1.9 for flat Mo(100). On flat Cu(100) they gave a rise of 2 to 4%, where this model gives under 0.5%."], "members": [{"member": "NiSi(001), ending in Si that lies 0.59 Å above the next layer, of Ni", "note": "In this cell the flat bare face is reconstructed, with its outermost atoms 0.31 Å rms off the crystal's period. It may differ in another cell or when warm. So thin a layer of TiN can crystallise as it cools, and its scattering then hangs on how its count of atoms fits the cell. Here each sample formed planes, of 23+23 or 22+24 atoms. Sample 1 of the layer is at least partly crystalline: in its most ordered slice of 16 heavy atoms, the strongest Bragg peak off the normal is 0.98 of the way from that of random places to a lattice's. Sample 2 of the layer is at least partly crystalline: in its most ordered slice of 16 heavy atoms, the strongest Bragg peak off the normal is 0.98 of the way from that of random places to a lattice's. Its two samples' drift_lost differs by 0.12. Its own record has a further doubt.", "r²SCAN": 11.94, "PBEsol": 11.89, "LAK": 11.98}, {"member": "NiSi(010)", "note": "So thin a layer of TiN can crystallise as it cools, and its scattering then hangs on how its count of atoms fits the cell. Its two samples' drift_lost differs by 0.10. Its own record has a further doubt.", "r²SCAN": 19.67, "PBEsol": 19.9, "LAK": 19.65}], "agreement": {"margin": 0.3, "all methods": {"on_each_member's_sign": {"agree": 2, "disagree": 0}, "on_each_pair's_order": {"agree": 1, "disagree": 0}}, "PBEsol against r²SCAN": {"on_each_member's_sign": {"agree": 2, "disagree": 0}, "on_each_pair's_order": {"agree": 1, "disagree": 0}, "mean_difference": 0.09, "mean_absolute_difference_as_percent_of_the_mean_size": 0.9, "mean_absolute_difference_in_changes_between_members_as_percent_of_their_mean_size": 3.6}, "LAK against r²SCAN": {"on_each_member's_sign": {"agree": 2, "disagree": 0}, "on_each_pair's_order": {"agree": 1, "disagree": 0}, "mean_difference": 0.01, "mean_absolute_difference_as_percent_of_the_mean_size": 0.2, "mean_absolute_difference_in_changes_between_members_as_percent_of_their_mean_size": 0.8}}}]}